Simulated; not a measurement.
{"formula": "AgCl", "space_group": "Fm-3m", "property": "electronic permittivity and Born charges", "method": {"name": "HSE06 perturbation theory, with the ions held, on the structure from r²SCAN", "program": "our DFT code", "known_error": "In our tests of HSE06 on 19 crystals without moments, the electronic permittivity was typically 2% from the measured one, and at worst 35% too low."}, "notes": ["The indices and the reflectance, at normal incidence, hold well below the gap and above the vibrations, and the polarisability is by Clausius and Mossotti's relation.", "The structure's stability wasn't tested in HSE06.", "The remaining notes are on the crystal's structure and ground state.", "r²SCAN puts Cu's and Ag's filled d levels too high, so such a compound's gap is typically 1 to 2 eV too narrow, and can close."], "caution": "Some of these results are doubtful; see the notes after them.", "values": {"electronic_permittivity": 4.18, "refractive_index": 2.05, "principal_refractive_indices": [2.045, 2.045, 2.045], "birefringence": 0.0, "reflectance_below_the_gap": 0.118, "electronic_polarisability_Å3_per_formula_unit": 5.24, "electronic_permittivity_tensor": [[4.18, 0, 0], [0, 4.18, 0], [0, 0, 4.18]], "born_charges_e": [{"site": "Ag", "mean": 1.44}, {"site": "Cl", "mean": -1.44}]}, "measured": ["The measured electronic permittivity is 4 (quoted by Lorin et al., arXiv:2009.08699, 2020).", "The measured refractive index is 1.978, for light of 10.5 μm, at 23.9 °C (quoted by Ballard et al., University of Michigan Report 2389-11-S, 1959).", "An index that is measured with visible or near-infrared light lies above its long-wavelength limit, and the more so the nearer the light is to the gap.", "Measured: electronic permittivity 4 (NaCl type, infrared reflectivity oscillator fit).", "Measured: electronic permittivity 4.01 (NaCl type).", "Measured: electronic permittivity 4.04 (square of refractive index).", "Measured: refractive index 2.07 (chlorargyrite, at 589 nm, cubic).", "Measured: refractive index 1.98 (approximate, over main infrared transmission range).", "Measured: refractive index 1.9803 (at 10000 nm, 297.05 K)."], "structure": {"cell": {"a": 5.546}, "sites": [["Ag", "4a", 0, 0, 0], ["Cl", "4b", 0.5, 0.5, 0.5]], "relaxed_in": "r²SCAN", "starting_structure": "a measured one from the Crystallography Open Database"}, "ground_state": {"method": "r²SCAN", "program": "our DFT code", "energy_above_hull_meV_per_atom": 0, "magnetic_order": "none"}, "notes_on_the_results": {"notes": ["Where the gap without exact exchange is narrow or closed, as it is here, HSE06's electronic permittivity can be far off.", "The remaining notes are on the crystal's structure and ground state.", "Only estimates put some other structures of this formula higher, so one may still be lower. They rest partly on a stored DFT result in VASP's r²SCAN+rVV10, shifted by a fit to the scale of our DFT code's r²SCAN, and partly on structures that a learned potential relaxed, and DFT didn't."]}, "run_times": {"this_property": ["Our DFT code, HSE06 single point (2 atoms, 4×4×4 k-mesh): 8 s on 16 vCPUs (Intel Xeon).", "Our DFT code, HSE06 DFPT permittivity and Born charges with their ground state (2 atoms, 4×4×4 k-mesh, 4×4×4 k-mesh for the field's response in a reduced basis, 8×8×8 k-mesh for the sum of the electric susceptibility, 3×3×3 k-mesh for the exact exchange in that response): 47 s on 16 vCPUs (Intel Xeon).", "Together these used 15 vCPU-minutes."]}}